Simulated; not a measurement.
{"formula": "V3Ir", "space_group": "Pm-3n", "property": "relaxed structure and ground state", "method": {"name": "PBE0", "program": "dft", "in_general": "The crystal is relaxed with density functional theory in a plane-wave PAW code, using PBE0, a hybrid functional with a quarter of exact exchange, with spin. DFT starts from a learned potential's guess (PET-MAD or PET-OMat) where that lies near the starting structure, and from the starting structure too where the guess goes far. A few collinear magnetic orders are tried wherever a moment survives, and the relaxation keeps the starting symmetry unless such an order lowers it. All this is at 0 K, for perfectly ordered crystals, without zero-point energy, spin–orbit coupling, a Hubbard U or long-range dispersion forces. Here r²SCAN relaxes each crystal first and searches its magnetic orders. PBE0 then relaxes it again on a coarser k-mesh, and its energy is corrected to the usual mesh by the change that r²SCAN shows between the two. In HSE06, where we tested it, that leaves an error of about 2 meV per atom in an insulator, and up to 20 in a metal. Where both functionals give a crystal no moments and a gap of over 0.15 eV, and r²SCAN shows that the coarser mesh displaces its structure, that is corrected in the same way."}, "notes": ["PBE0 began from r²SCAN's result, and ran on a coarser k-mesh. Its energy is corrected to the usual mesh by the change that r²SCAN shows between the two, which in a metal leaves it uncertain by 5 to 20 meV per atom."], "values": {"volume_Å3_per_atom": 13.23, "density_g_per_cm3": 10.83, "formation_energy_eV_per_atom": -0.637, "band_gap_eV": 0.0, "magnetic_order": "none"}, "structure": {"cell": {"a": 4.73}, "sites": [["V", "6c", 0.25, 0, 0.5], ["Ir", "2a", 0, 0, 0]], "relaxed_in": "PBE0", "starting_structure": "a measured one from the Crystallography Open Database", "before_relaxation": {"space_group": "Pm-3n", "cell": {"a": 4.786}, "sites": [["V", "6c", 0.25, 0, 0.5], ["Ir", "2a", 0, 0, 0]]}}, "measured": ["Measured at an unlisted temperature: a = 4.786 Å (Giessen et al., Journal of the Less-Common Metals 13, 62, 1967; COD 1523683). The relaxed volume is 3.5% smaller."], "notes_on_the_results": {"notes": ["Relaxed V₃Ir: space group Pm-3n, 8 atoms in the primitive cell, 13.23 Å³ per atom, 10.83 g/cm³", "Neighbours: V has 10 V (2 at 2.36 and 8 at 2.90 Å) and 4 Ir at 2.64 Å. Ir has 12 V at 2.64 Å [icosahedron].", "Formation energy: −0.637 eV per atom, from bcc V (space group Im-3m, ferromagnetic in the lowest state that our search found in PBE0, unlike the real metal) and fcc Ir (space group Fm-3m).", "Magnetism: no moments. No lower state with moments came from a search in r²SCAN, or from a start with high spins in PBE0.", "r²SCAN had relaxed the crystal to 13.45 Å³ per atom.", "Band gap (PBE0): none, so it is a metal."]}, "run_times": {"this_calculation": ["r²SCAN single point, 10 runs (8 atoms): from 2 s (432 k-points, light settings) to 50 s (500 k-points, spin-polarised, light settings) on 4 vCPUs, summing to 2.3 min.", "r²SCAN single point, 3 runs (16 atoms, spin-polarised, light settings): from 27 s (6×6×6 k-mesh) to 75 s (250 k-points) on 16 vCPUs, summing to 2.3 min.", "r²SCAN relaxation (8 atoms, 500 k-points, 4 steps): 24 s on 4 vCPUs (AMD EPYC).", "PBE0 single point, 3 runs (8 atoms, 108 k-points): from 14 s to 2.6 min (spin-polarised) on 16 vCPUs (AMD EPYC), summing to 4.7 min.", "PBE0 relaxation (8 atoms, 108 k-points, 4 steps): 53 s on 16 vCPUs (AMD EPYC).", "Together these used 2.3 vCPU-hours."]}}